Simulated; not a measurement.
{"formula": "SrSiF", "space_group": "R-3m", "property": "Bader charges", "method": {"name": "r²SCAN, with Bader's analysis of the density", "program": "our DFT code", "known_error": "In our tests on over 100 crystals, our DFT code's and VASP's mean charges of an element differed by 0.01 e in the median, and by about 0.3 e at most, in perchlorates, where our DFT code's match a calculation with all the electrons."}, "notes": ["A Bader charge is not an oxidation state: in a salt it's usually smaller, and in an alloy it also counts how the atoms share the space.", "Our own script averages the atoms' charges, and gives any maximum of the density on a bond between two like atoms of a non-metal or metalloid to those atoms."], "values": {"mean_charges_e": {"Sr": 1.55, "Si": -0.67, "F": -0.88}, "mean_basin_volumes_Å3": {"Sr": 18.0, "Si": 26.4, "F": 15.8}}, "structure": {"cell": {"a": 3.997, "c": 26.11}, "sites": [["Sr", "6c", 0, 0, 0.1009], ["Si", "6c", 0, 0, 0.3498], ["F", "6c", 0, 0, 0.1975]], "relaxed_in": "r²SCAN", "starting_structure": "a calculated one from the Alexandria database"}, "ground_state": {"method": "r²SCAN", "program": "our DFT code", "energy_above_hull_meV_per_atom": 42, "magnetic_order": "none"}, "notes_on_the_results": {"notes": ["The remaining notes are on the crystal's structure and ground state.", "At its size, the gap in r²SCAN is typically 20 to 40% too narrow, by our tests, and can be under half the real one."]}, "run_times": {"this_property": ["Our DFT code, r²SCAN single point with Bader charges (6 atoms, 392 k-points): 7 s on 4 vCPUs (AMD EPYC)."]}}